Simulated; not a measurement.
{"formula": "CsOH·2H2O", "space_group": "Pca2_1", "property": "spin–orbit splittings at the band edges", "method": {"name": "r²SCAN with spin–orbit coupling", "program": "dft", "known_error": "In our tests on 11 semiconductors with no atom heavier than tellurium, r²SCAN's split-off energies were typically 5% under the measured ones (in Carrier and Wei, arXiv:cond-mat/0403409), while its gaps are usually too narrow, and its spin splittings have had only one test against measurement (Sakano et al., arXiv:1205.3005)."}, "notes": ["The bands, and so the gap, were made self-consistent with spin–orbit coupling, with no atom moved.", "Coordinates of k are in the reciprocal axes of the conventional cell.", "The remaining notes are on the crystal's structure and ground state.", "The gap in r²SCAN is typically 20 to 30% too narrow, by our tests."], "values": {"r²SCAN_gap_without_the_coupling_eV": 5.36, "r²SCAN_gap_with_the_coupling_eV": 5.36, "valence_top_at": "near k = (0.08, 0.5, 0.42)", "conduction_bottom_at": "Γ", "valence_spin_splitting_meV": 2, "conduction_spin_splitting_meV": 0, "conduction_spin_splitting_coefficient_α_eV_Å": "under 0.05"}, "structure": {"cell": {"a": 13.205, "b": 6.745, "c": 9.038}, "sites": [["Cs", "4a", 0.0797, 0.0623, 0], ["Cs", "4a", 0.154, 0.4028, 0.3882], ["O", "4a", 0.0093, 0.3114, 0.6728], ["O", "4a", 0.0597, 0.6843, 0.7395], ["O", "4a", 0.1255, 0.5251, 0.0047], ["O", "4a", 0.1448, 0.8955, 0.3614], ["O", "4a", 0.197, 0.1921, 0.6934], ["O", "4a", 0.2287, 0.8069, 0.6252], ["H", "4a", 0.0341, 0.7507, 0.2454], ["H", "4a", 0.0439, 0.5447, 0.7108], ["H", "4a", 0.0719, 0.5864, 0.0708], ["H", "4a", 0.108, 0.5795, 0.9071], ["H", "4a", 0.1267, 0.7213, 0.692], ["H", "4a", 0.1232, 0.2265, 0.686], ["H", "4a", 0.1777, 0.8663, 0.4588], ["H", "4a", 0.1962, 0.8669, 0.2844], ["H", "4a", 0.2051, 0.0529, 0.6644], ["H", "4a", 0.2246, 0.707, 0.0889]], "relaxed_in": "r²SCAN", "starting_structure": "a measured one from the Crystallography Open Database"}, "ground_state": {"method": "r²SCAN", "program": "dft", "energy_above_hull_meV_per_atom": 0, "magnetic_order": "none"}, "notes_on_the_results": {"notes": ["Without the coupling, neither edge is a threefold level that lies clear of the other bands, so no split-off energy is given.", "Spins at the valence edge: the band's two branches lie 1.7 meV apart. The edge lies 0.070 Å⁻¹ from the zone-boundary point k = (0, 0.5, 0.5), where time reversal makes them meet, and under 1 meV higher than the band there. At that point the level is fourfold, or nearly, so no one linear coefficient describes it.", "Spins at the conduction edge: the band's two branches lie within 1 meV of each other. Near Γ they have no splitting that is linear in k, or one with a coefficient under 0.05 eV Å."]}, "run_times": {"this_property": ["r²SCAN+SOC single point with band energies (72 atoms, 12 k-points, with a search for the band edges over many further k-points): 4.2 min on 16 vCPUs (AMD EPYC)."]}}